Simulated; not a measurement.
{"material": "YIr on GaN(10-10)", "family": "contacts to nitride semiconductors", "design": {"semiconductor": "GaN", "face": "(10-10)", "contact": "YIr"}, "name": "YIr on GaN(10-10)", "semiconductor": "GaN", "semiconductor_face": "(10-10)", "contact": "YIr", "contact_structure": "relaxed from COD 1523282", "contact_space_group": "Pm-3m", "spin": "none, so any magnetic order is left out", "terminating_element": null, "segregated_element": null, "method": "Periodic cells of alternating semiconductor and contact, each with two interfaces and its own orientation of the contact, which takes the strain. The learned potential PET-MAD chose each cell's endings and arrangement. Our DFT code then relaxed all but the semiconductor's middle in r²SCAN (PAW, 480 eV). A barrier joins r²SCAN's Fermi level to the bulk's HSE06 band edges through the electrostatic potential in that middle, with spin–orbit coupling in the valence edge. It and the interface energy are means of the cell's two interfaces. The interface energy is against the bulk semiconductor and the strained contact, whose strain energy is the learned potential's, at the chemical potentials given, which are in the middle of any range that is left free, and against the pure element for any added atoms. That with no reservoir has each cell at the potentials that favour it least, of those that the two crystals allow. A relaxation has settled once its forces are under 0.12 eV/Å and the next step promises under 0.03 eV, or once they are under 0.35 eV/Å and two steps have gained under 0.03 eV.", "check_against_measurements": {"summary": "This method failed its comparison with measurements on such contacts. Against published electron barriers of 13 contacts on GaN and AlN, it was 1.16 eV off (root mean square), though studies of n-type and p-type layers differ by more than that among themselves. Within one study, the difference between two contacts was 1.00 eV off, which is worse than the 0.42 eV of predicting none. AlGaN₂, BN, most compounds and interface energies are unchecked. That comparison came before the search was made to favour stoichiometric faces, and a rerun of most of its cases was still worse than predicting none. The calculated gaps of GaN and AlN are 3.15 and 5.61 eV, against a measured 3.43 (Liu et al., MRS Proceedings) and 6.02 (Physical Review B 82, 075208, 2010). So these values are this method's, and aren't known to be a real contact's.", "properties": {}}, "notes": ["with one cell, the barrier is that of the arrangement found, and another search could give a different one", "every interface is clean and at 0 K; the search lets the outer 3 to 4 Å of each crystal mix, which for a reactive metal can take up most or all of the contact, as that may be only 11 Å thick", "the search is short and can miss the lowest arrangement, and the barriers have no image lowering or band bending", "the k-mesh is shifted to leave out the zone's centre, so states at a band's very edge aren't sampled; a negative barrier means that the Fermi level lies in the band, and its size is rough", "VASP supplied the band edges' small steps from the k-mesh to the true extrema, and the spin–orbit shift", "in choosing the cells, any more or less N than a stoichiometric face has was priced at whichever end of the semiconductor's range of chemical potentials favours it least"], "electron_barrier_eV": 0.65, "hole_barrier_eV": 2.5, "hse06_band_gap_eV": 3.15, "interface_energy_J_per_m2": 0.14, "interface_energy_with_no_reservoir_J_per_m2": 1.09, "values_are": "means over the cells", "cells_without_a_result": 0, "barrier_standard_error_eV": 0.27, "barrier_standard_error_is": "from the 0.27 eV by which such a contact's cells usually scatter", "chemical_potentials_against_the_elements_eV": {"Ga": -0.65, "N": -0.65, "Y": -0.88, "Ir": -0.88}, "cells": [{"contact_face": "(100)", "contact_strains_percent": [1.4, -6.7], "area_angstrom2": 66.2, "formula": "Ga60Ir24N64Y30", "electron_barrier_eV": 0.65, "hole_barrier_eV": 2.5, "interface_energy_J_per_m2": 0.14, "k_mesh": [4, 4, 1], "largest_force_eV_per_angstrom": 0.082, "relaxation_settled": true, "thickest_mixed_layer_angstrom": 0.0, "contact_atoms": 54, "contact_atoms_over_3.6_angstrom_from_the_semiconductors": 34, "structure_from_the_learned_potential": {"lattice_angstrom": [[6.377, 0.0, 0.0], [0.0, 10.388, 0.0], [-3.18, 2.609, 37.641]], "species": ["Ir", "Ir", "Ir", "Ir", "Ir", "Ir", "Y", "Y", "Y", "Y", "Y", "Y", "N", "N", "Ga", "Ga", "N", "N", "N", "N", "N", "N", "Ga", "Ga", "Ga", "Ga", "Ga", "Ga", "Ga", "Ga", "N", "N", "N", "N", "N", "N", "N", "N", "Ga", "Ga", "Ga", "Ga", "Ga", "N", "Ga", "N", "Ga", "N", "Ga", "N", "Ga", "N", "Ga", "N", "Ga", "N", "Ga", "N", "Ga", "N", "Ga", "N", "Ga", "N", "Ga", "N", "Ga", "N", "Ga", "N", "Ga", "N", "Ga", "N", "Ga", "N", "Ga", "N", "Ga", "N", "Ga", "N", "Ga", "N", "Ga", "N", "Ga", "N", "Ga", "N", "Ga", "N", "Ga", "N", "Ga", "N", "Ga", "N", "Ga", "N", "Ga", "N", "Ga", "N", "Ga", "N", "Ga", "Ga", "Ga", "Ga", "N", "N", "N", "N", "N", "N", "N", "N", "Ga", "Ga", "Ga", "Ga", "Ga", "Ga", "Ga", "Ga", "N", "N", "N", "N", "N", "N", "Ga", "Ga", "N", "N", "Y", "Y", "Y", "Y", "Y", "Y", "Ir", "Ir", "Ir", "Ir", "Ir", "Ir", "Y", "Y", "Y", "Y", "Y", "Y", "Ir", "Ir", "Ir", "Ir", "Ir", "Ir", "Y", "Y", "Y", "Y", "Y", "Y", "Ir", "Ir", "Ir", "Ir", "Ir", "Ir", "Y", "Y", "Y", "Y", "Y", "Y"], "cartesian_positions_angstrom": [[4.786, 9.012, -13.574], [1.598, 9.012, -13.574], [4.786, 1.554, -13.497], [1.598, 1.553, -13.496], [1.594, 5.351, -13.216], [4.783, 5.351, -13.216], [3.192, 3.293, -11.957], [0.003, 3.293, -11.957], [6.379, 7.39, -11.898], [3.191, 7.389, -11.897], [4.779, 0.075, -10.712], [1.591, 0.075, -10.712], [4.782, 8.197, -10.214], [1.594, 8.197, -10.214], [4.782, 5.194, -10.175], [1.593, 5.194, -10.175], [1.592, 3.184, -10.128], [4.78, 3.184, -10.128], [6.372, 0.632, -9.277], [3.184, 0.632, -9.277], [3.187, 5.799, -9.229], [6.376, 5.799, -9.229], [3.186, 2.548, -9.1], [6.374, 2.548, -9.1], [-0.001, 7.776, -9.1], [3.188, 7.776, -9.1], [6.377, 10.402, -7.421], [3.188, 10.402, -7.421], [6.377, 5.178, -7.347], [3.188, 5.178, -7.347], [6.377, 8.439, -7.33], [3.189, 8.439, -7.33], [6.376, 3.232, -7.325], [3.188, 3.232, -7.325], [1.594, 0.628, -6.465], [4.782, 0.628, -6.465], [1.594, 5.836, -6.454], [4.782, 5.835, -6.454], [4.783, 7.794, -6.409], [1.595, 7.794, -6.409], [4.783, 2.577, -6.406], [1.594, 2.578, -6.406], [4.783, 0.004, -4.603], [4.782, 8.435, -4.598], [4.783, 5.195, -4.591], [4.782, 3.241, -4.598], [1.594, 0.004, -4.603], [1.594, 8.435, -4.597], [1.594, 5.195, -4.591], [1.594, 3.241, -4.598], [3.188, 7.792, -3.682], [3.188, 5.836, -3.682], [3.188, 2.599, -3.682], [3.188, 0.642, -3.682], [6.377, 7.792, -3.682], [6.377, 5.836, -3.682], [6.377, 2.599, -3.682], [6.377, 0.642, -3.682], [6.377, 0.002, -1.841], [6.377, 8.433, -1.841], [6.377, 5.196, -1.841], [6.377, 3.239, -1.841], [3.188, 0.002, -1.841], [3.188, 8.433, -1.841], [3.188, 5.196, -1.841], [3.188, 3.239, -1.841], [4.783, 7.792, -0.92], [4.783, 5.836, -0.92], [4.783, 2.599, -0.92], [4.783, 0.642, -0.92], [1.594, 7.792, -0.92], [1.594, 5.836, -0.92], [1.594, 2.599, -0.92], [1.594, 0.642, -0.92], [1.594, 0.002, 0.92], [1.594, 8.433, 0.92], [1.594, 5.196, 0.92], [1.594, 3.239, 0.92], [4.783, 0.002, 0.92], [4.783, 8.433, 0.92], [4.783, 5.196, 0.92], [4.783, 3.239, 0.92], [6.377, 7.792, 1.841], [6.377, 5.836, 1.841], [6.377, 2.599, 1.841], [6.377, 0.642, 1.841], [3.188, 7.792, 1.841], [3.188, 5.836, 1.841], [3.188, 2.599, 1.841], [3.188, 0.642, 1.841], [3.188, 0.002, 3.682], [3.188, 8.433, 3.682], [3.188, 5.196, 3.682], [3.188, 3.239, 3.682], [6.377, 0.002, 3.682], [6.377, 8.433, 3.682], [6.377, 5.196, 3.682], [6.377, 3.239, 3.682], [1.595, 7.795, 4.592], [1.594, 5.84, 4.598], [1.595, 2.604, 4.603], [1.594, 0.647, 4.597], [4.783, 7.795, 4.592], [4.782, 5.84, 4.598], [4.783, 2.604, 4.603], [4.782, 0.646, 4.597], [4.783, 5.182, 6.407], [1.594, 5.182, 6.407], [1.595, 10.398, 6.41], [4.784, 10.398, 6.41], [4.783, 8.44, 6.454], [1.595, 8.44, 6.454], [1.595, 3.233, 6.464], [4.783, 3.232, 6.464], [6.377, 5.838, 7.326], [3.188, 5.838, 7.326], [6.377, 0.657, 7.332], [3.189, 0.656, 7.332], [3.189, 7.786, 7.348], [6.378, 7.786, 7.348], [0.001, 2.62, 7.419], [3.19, 2.62, 7.419], [0.002, 10.384, 9.103], [3.19, 10.384, 9.103], [6.377, 5.159, 9.103], [3.189, 5.159, 9.103], [0.001, 8.408, 9.229], [3.19, 8.408, 9.229], [6.376, 3.242, 9.272], [3.187, 3.242, 9.272], [4.782, 5.792, 10.133], [1.594, 5.792, 10.133], [1.596, 7.804, 10.178], [4.784, 7.804, 10.178], [1.596, 0.421, 10.216], [4.784, 0.421, 10.216], [4.782, 2.69, 10.707], [1.594, 2.69, 10.707], [3.188, 10.005, 11.904], [6.376, 10.005, 11.904], [3.191, 5.907, 11.963], [0.002, 5.907, 11.964], [4.781, 7.964, 13.225], [1.593, 7.964, 13.225], [1.596, 4.166, 13.503], [4.785, 4.166, 13.503], [1.596, 1.244, 13.576], [4.784, 1.244, 13.576], [3.194, 2.732, 15.411], [3.192, 9.684, 15.24], [3.191, 6.174, 15.239], [0.005, 2.732, 15.411], [0.004, 9.684, 15.24], [0.003, 6.174, 15.239], [4.788, 4.532, 17.096], [4.788, 0.938, 17.115], [4.787, 7.919, 16.929], [1.6, 4.532, 17.096], [1.6, 0.938, 17.115], [1.598, 7.919, 16.929], [3.196, 2.732, 18.826], [3.196, 9.596, 18.824], [3.196, 6.253, 18.824], [0.008, 2.732, 18.826], [0.008, 9.596, 18.824], [0.008, 6.253, 18.824], [4.792, 4.531, 20.552], [4.792, 0.936, 20.532], [4.791, 7.916, 20.715], [1.604, 4.531, 20.552], [1.603, 0.936, 20.532], [1.602, 7.916, 20.715], [3.202, 2.729, 22.239], [3.199, 9.68, 22.406], [3.198, 6.171, 22.408], [0.013, 2.729, 22.238], [0.01, 9.679, 22.406], [0.01, 6.171, 22.408]]}, "structure_relaxed_in_r2scan": {"lattice_angstrom": [[6.377, 0.0, 0.0], [0.0, 10.388, 0.0], [-3.184, 2.62, 37.432]], "species": ["Ir", "Ir", "Ir", "Ir", "Ir", "Ir", "Y", "Y", "Y", "Y", "Y", "Y", "N", "N", "Ga", "Ga", "N", "N", "N", "N", "N", "N", "Ga", "Ga", "Ga", "Ga", "Ga", "Ga", "Ga", "Ga", "N", "N", "N", "N", "N", "N", "N", "N", "Ga", "Ga", "Ga", "Ga", "Ga", "N", "Ga", "N", "Ga", "N", "Ga", "N", "Ga", "N", "Ga", "N", "Ga", "N", "Ga", "N", "Ga", "N", "Ga", "N", "Ga", "N", "Ga", "N", "Ga", "N", "Ga", "N", "Ga", "N", "Ga", "N", "Ga", "N", "Ga", "N", "Ga", "N", "Ga", "N", "Ga", "N", "Ga", "N", "Ga", "N", "Ga", "N", "Ga", "N", "Ga", "N", "Ga", "N", "Ga", "N", "Ga", "N", "Ga", "N", "Ga", "N", "Ga", "N", "Ga", "Ga", "Ga", "Ga", "N", "N", "N", "N", "N", "N", "N", "N", "Ga", "Ga", "Ga", "Ga", "Ga", "Ga", "Ga", "Ga", "N", "N", "N", "N", "N", "N", "Ga", "Ga", "N", "N", "Y", "Y", "Y", "Y", "Y", "Y", "Ir", "Ir", "Ir", "Ir", "Ir", "Ir", "Y", "Y", "Y", "Y", "Y", "Y", "Ir", "Ir", "Ir", "Ir", "Ir", "Ir", "Y", "Y", "Y", "Y", "Y", "Y", "Ir", "Ir", "Ir", "Ir", "Ir", "Ir", "Y", "Y", "Y", "Y", "Y", "Y"], "cartesian_positions_angstrom": [[4.783, 8.899, -13.525], [1.594, 8.899, -13.525], [4.783, 1.615, -13.449], [1.594, 1.615, -13.449], [1.594, 5.35, -13.237], [4.783, 5.35, -13.237], [3.188, 3.299, -11.954], [0.0, 3.299, -11.954], [6.377, 7.368, -11.866], [3.188, 7.368, -11.866], [4.782, 0.088, -10.744], [1.594, 0.088, -10.744], [4.783, 8.236, -10.155], [1.594, 8.236, -10.155], [4.783, 5.21, -10.188], [1.594, 5.21, -10.188], [1.594, 3.217, -10.082], [4.783, 3.217, -10.082], [6.377, 0.641, -9.276], [3.188, 0.641, -9.276], [3.188, 5.819, -9.224], [6.377, 5.819, -9.224], [3.188, 2.56, -9.103], [6.377, 2.56, -9.103], [-0.0, 7.805, -9.091], [3.188, 7.805, -9.091], [6.377, 10.411, -7.441], [3.188, 10.411, -7.441], [6.377, 5.185, -7.371], [3.188, 5.185, -7.371], [6.377, 8.454, -7.304], [3.188, 8.454, -7.304], [6.377, 3.239, -7.304], [3.188, 3.239, -7.304], [1.594, 0.639, -6.465], [4.782, 0.639, -6.465], [1.594, 5.842, -6.451], [4.783, 5.842, -6.451], [4.783, 7.802, -6.413], [1.594, 7.802, -6.413], [4.783, 2.585, -6.411], [1.594, 2.585, -6.411], [4.783, 0.006, -4.619], [4.783, 8.436, -4.584], [4.783, 5.197, -4.605], [4.783, 3.243, -4.585], [1.594, 0.006, -4.619], [1.594, 8.436, -4.584], [1.594, 5.197, -4.604], [1.594, 3.243, -4.585], [3.188, 7.792, -3.682], [3.188, 5.836, -3.682], [3.188, 2.599, -3.682], [3.188, 0.642, -3.682], [6.377, 7.792, -3.682], [6.377, 5.836, -3.682], [6.377, 2.599, -3.682], [6.377, 0.642, -3.682], [6.377, 0.002, -1.841], [6.377, 8.433, -1.841], [6.377, 5.196, -1.841], [6.377, 3.239, -1.841], [3.188, 0.002, -1.841], [3.188, 8.433, -1.841], [3.188, 5.196, -1.841], [3.188, 3.239, -1.841], [4.783, 7.792, -0.92], [4.783, 5.836, -0.92], [4.783, 2.599, -0.92], [4.783, 0.642, -0.92], [1.594, 7.792, -0.92], [1.594, 5.836, -0.92], [1.594, 2.599, -0.92], [1.594, 0.642, -0.92], [1.594, 0.002, 0.92], [1.594, 8.433, 0.92], [1.594, 5.196, 0.92], [1.594, 3.239, 0.92], [4.783, 0.002, 0.92], [4.783, 8.433, 0.92], [4.783, 5.196, 0.92], [4.783, 3.239, 0.92], [6.377, 7.792, 1.841], [6.377, 5.836, 1.841], [6.377, 2.599, 1.841], [6.377, 0.642, 1.841], [3.188, 7.792, 1.841], [3.188, 5.836, 1.841], [3.188, 2.599, 1.841], [3.188, 0.642, 1.841], [3.188, 0.002, 3.682], [3.188, 8.433, 3.682], [3.188, 5.196, 3.682], [3.188, 3.239, 3.682], [6.377, 0.002, 3.682], [6.377, 8.433, 3.682], [6.377, 5.196, 3.682], [6.377, 3.239, 3.682], [1.594, 7.795, 4.606], [1.594, 5.84, 4.588], [1.594, 2.604, 4.621], [1.594, 0.645, 4.587], [4.783, 7.795, 4.606], [4.783, 5.84, 4.588], [4.783, 2.604, 4.621], [4.783, 0.645, 4.587], [4.783, 5.184, 6.415], [1.595, 5.184, 6.415], [1.595, 10.402, 6.418], [4.783, 10.402, 6.418], [4.783, 8.441, 6.454], [1.595, 8.441, 6.454], [1.595, 3.238, 6.469], [4.783, 3.238, 6.469], [6.377, 5.838, 7.311], [3.189, 5.838, 7.311], [6.377, 0.666, 7.311], [3.189, 0.666, 7.311], [3.189, 7.785, 7.374], [6.378, 7.785, 7.374], [0.0, 2.623, 7.447], [3.189, 2.623, 7.447], [0.001, 10.408, 9.101], [3.189, 10.408, 9.101], [6.378, 5.163, 9.113], [3.189, 5.164, 9.113], [0.001, 8.422, 9.228], [3.19, 8.422, 9.228], [6.378, 3.244, 9.283], [3.189, 3.244, 9.283], [4.784, 5.821, 10.093], [1.595, 5.821, 10.093], [1.596, 7.816, 10.193], [4.784, 7.815, 10.193], [1.595, 0.452, 10.167], [4.784, 0.452, 10.167], [4.784, 2.694, 10.753], [1.595, 2.694, 10.753], [3.19, 9.975, 11.883], [6.379, 9.975, 11.883], [3.19, 5.911, 11.969], [0.002, 5.911, 11.969], [4.785, 7.96, 13.26], [1.596, 7.96, 13.26], [1.597, 4.228, 13.465], [4.785, 4.228, 13.465], [1.597, 1.125, 13.54], [4.786, 1.125, 13.54], [3.192, 2.707, 15.256], [3.192, 9.662, 15.218], [3.192, 6.15, 15.222], [0.003, 2.707, 15.256], [0.003, 9.662, 15.218], [0.003, 6.15, 15.222], [4.786, 4.462, 16.987], [4.786, 0.963, 17.0], [4.786, 7.903, 16.936], [1.598, 4.462, 16.987], [1.598, 0.963, 17.0], [1.598, 7.903, 16.936], [3.192, 2.712, 18.726], [3.192, 9.635, 18.727], [3.192, 6.182, 18.726], [0.004, 2.712, 18.726], [0.004, 9.635, 18.727], [0.004, 6.182, 18.726], [4.787, 4.466, 20.467], [4.787, 0.965, 20.454], [4.787, 7.905, 20.519], [1.598, 4.466, 20.467], [1.598, 0.965, 20.454], [1.598, 7.905, 20.519], [3.193, 2.712, 22.194], [3.193, 9.666, 22.234], [3.193, 6.155, 22.23], [0.005, 2.712, 22.194], [0.004, 9.666, 22.234], [0.004, 6.155, 22.23]]}}], "notes_on_the_results": {"notes": ["the search could add or remove atoms at the chemical potentials given, as if from a reservoir, and the interface energy includes what that gained; had the two crystals been their only source, with pure elements left over, the same cells would give 1.09 J/m², or less if those elements reacted in turn"]}, "run_times": ["structure search with the learned potential PET-MAD (178 atoms): 735 s on 16 vCPUs (Intel Xeon).", "r²SCAN relaxation in our DFT code (178 atoms): 292 s on 16 vCPUs (Intel Xeon).", "r²SCAN single point in our DFT code (178 atoms): 1,329 s on 16 vCPUs (AMD EPYC)."]}